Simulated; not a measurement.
{"formula": "MnCr2Se4", "space_group": "C2/m", "property": "a calculation that gave no result", "of": {"calculation": "magnetocrystalline anisotropy", "settings": {"functional": "r2SCAN", "self-consistent": false}}, "method": {"name": "magnetocrystalline anisotropy, for the crystal as relaxed in r²SCAN", "program": "dft"}, "notes": ["The remaining notes are on the crystal's structure and ground state.", "A real form can lie above another if it is made at high pressure or temperature. DFT can also misrank two forms, as r²SCAN puts rutile above anatase, and hcp Co above bcc.", "r²SCAN can choose the wrong magnetic order, or give one to a crystal that really has none."], "caution": "The crystal's structure or ground state is in some doubt; see the notes after the results.", "structure": {"cell": {"a": 13.662, "b": 3.695, "c": 6.318, "beta": 117.29}, "sites": [["Mn", "2a", 0, 0, 0], ["Cr", "4i", 0.2552, 0, 0.271], ["Se", "4i", 0.1285, 0, 0.462], ["Se", "4i", 0.3618, 0, 0.0253]], "relaxed_in": "r²SCAN", "starting_structure": "a calculated one from the Materials Project"}, "ground_state": {"method": "r²SCAN", "program": "dft", "energy_above_hull_meV_per_atom": 27, "magnetic_order": "antiferromagnetic"}, "notes_on_the_results": {"notes": ["The anisotropy is not settled, since the spins' response to spin–orbit coupling comes out unstable. An unstable response may be the method's fault, or the calculated collinear order may be no minimum.", "The remaining notes are on the crystal's structure and ground state.", "The crystal lies 27 meV per atom above another structure of this formula, one built by analogy with a form of MnCr₂S₄, in space group Fd-3m.", "A non-collinear magnetic order, of which none was calculated, is likely to be lower.", "Against the structure on which the magnetic orders were first compared, the lowest one's relaxation strains the crystal by up to 1.5% and shifts atoms by up to 0.05 Å.", "Without a U, the gap in r²SCAN of a compound with moments on an open d shell can be several times too narrow."]}, "run_times": {"this_calculation": ["r²SCAN single point with force-theorem magnetic anisotropy, stopped by an error, 3 runs (14 atoms, 54 k-points, spin-polarised): 30 to 68 s each on 16 vCPUs (AMD EPYC), summing to 2.3 min."]}}